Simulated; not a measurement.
{"formula": "Au3Sn5Sb", "space_group": "P2/m", "property": "electric field gradients and quadrupole couplings", "method": {"name": "r²SCAN", "program": "dft", "known_error": "These runs use's own PAW data, which differ from the ground state's."}, "notes": ["The gradients are for atoms at rest. Vzz is the tensor's principal value of largest size. A coupling is the size of eQVzz/h, for the isotope's tabulated quadrupole moment Q (Stone, IAEA, INDC(NDS)-0833, 2021). A site's number counts its element's sites in the structure's order.", "Spin–orbit coupling is left out, which can move the gradients at and beside Au, Sn and Sb. In our tests it moved some heavy elements' by next to nothing, and Bi's in Bi₂Se₃ by over half.", "The remaining notes are on the crystal's structure and ground state.", "r²SCAN puts grey tin, the reference for Sn, about 0.1 eV per atom too far below white tin, the metal (against the real difference in Mehl et al., arXiv:2010.07168). So a metal's formation energy can be about 0.1 eV too high for each Sn atom, as our fit to measured intermetallics also finds, with a wide scatter. That changes its energy above the hull only where elemental Sn is a competing phase."], "caution": "Some of these results are doubtful; see the notes after them.", "structure": {"cell": {"a": 6.88, "b": 4.119, "c": 16.225, "beta": 90.61}, "sites": [["Au", "1a", 0, 0, 0], ["Au", "1h", 0.5, 0.5, 0.5], ["Au", "2m", -0.0009, 0, 0.6672], ["Au", "2n", 0.4997, 0.5, 0.8323], ["Sn", "2m", 0.3592, 0, 0.5963], ["Sn", "2m", 0.362, 0, 0.9312], ["Sn", "2m", 0.3661, 0, 0.2672], ["Sn", "2n", 0.1349, 0.5, 0.4316], ["Sn", "2n", 0.1369, 0.5, 0.0992], ["Sb", "2n", 0.1332, 0.5, 0.7655]], "relaxed_in": "r²SCAN", "starting_structure": "a calculated one from the Alexandria database"}, "values": {"sites": {"Au1": {"Vzz_1e21_V_per_m2": 10.2, "asymmetry": 0.72, "Vzz_axis": "along b", "isotope": "197Au", "quadrupole_coupling_size_MHz": 135, "highest_NQR_line_MHz": 73.2}, "Au2": {"Vzz_1e21_V_per_m2": -10.3, "asymmetry": 0.68, "Vzz_axis": "at 30° to its shortest bond (to Sn)", "isotope": "197Au", "quadrupole_coupling_size_MHz": 136, "highest_NQR_line_MHz": 72.9}, "Au3": {"Vzz_1e21_V_per_m2": -5.4, "asymmetry": 0.16, "Vzz_axis": "at 16° to its shortest bond (to Sn)", "isotope": "197Au", "quadrupole_coupling_size_MHz": 71.4, "highest_NQR_line_MHz": 35.9}, "Au4": {"Vzz_1e21_V_per_m2": -8.18, "asymmetry": 0.78, "Vzz_axis": "at 35° to its shortest bond (to Sn)", "isotope": "197Au", "quadrupole_coupling_size_MHz": 108, "highest_NQR_line_MHz": 59.4}, "Sn1": {"Vzz_1e21_V_per_m2": -6.66, "asymmetry": 0.79}, "Sn2": {"Vzz_1e21_V_per_m2": -8.48, "asymmetry": 0.35}, "Sn3": {"Vzz_1e21_V_per_m2": -7.35, "asymmetry": 0.81}, "Sn4": {"Vzz_1e21_V_per_m2": -6.55, "asymmetry": 0.25}, "Sn5": {"Vzz_1e21_V_per_m2": -5.89, "asymmetry": 0.13}, "Sb": {"Vzz_1e21_V_per_m2": 7.11, "asymmetry": 0.23, "isotope": "121Sb", "quadrupole_coupling_size_MHz": 93.3, "highest_NQR_line_MHz": 27.7}}}, "ground_state": {"method": "r²SCAN", "program": "dft", "energy_above_hull_meV_per_atom": 1, "magnetic_order": "none"}, "notes_on_the_results": {"notes": ["At Au1, a coarser mesh of k-points changes the gradient by 6%.", "At Au3, a coarser mesh of k-points changes the gradient by 9%.", "By Löwdin's projections in the DFT code, Au1's d orbitals hold 9.54 electrons, and dxy + dx²−y² − (dxz + dyz)/2 − dz² is 0.00, with z along the axis of Vzz; Au2's d orbitals hold 9.54 electrons, and dxy + dx²−y² − (dxz + dyz)/2 − dz² is +0.03, with z along the axis of Vzz; Au4's d orbitals hold 9.54 electrons, and dxy + dx²−y² − (dxz + dyz)/2 − dz² is +0.03, with z along the axis of Vzz. These counts move charge from anions to cations, so they compare only between sites with like neighbours, and to about 0.03 electron. A positive imbalance makes Vzz more positive, but uneven p orbitals, which aren't counted, often outweigh it.", "The gradient at Au1, Au2, Au3 and Au4 is less sure than the known error says. Those of linear gold(I) were 11 to 38% too small, and those of square-planar gold(III) up to 1.9 mm/s off, most of all where the measured one is near zero.", "At Sn1, Sn2, Sn3, Sn4, Sn5 and Sb, a coarser mesh of k-points may change the gradient by up to a quarter, or by 0.04 × 10²¹ V/m² where it is small.", "Where the asymmetry is near 1, Vzz's sign and axis say little."]}, "run_times": {"this_property": ["r²SCAN single point with electric field gradients (18 atoms, 400 k-points): 1.8 min on 16 vCPUs (Intel Xeon).", "r²SCAN single point with electric field gradients on a coarser k-mesh as a check (18 atoms, 192 k-points): 2.0 min on 4 vCPUs (Intel Xeon).", "r²SCAN single point (18 atoms, 192 k-points): 36 s on 16 vCPUs (AMD EPYC).", "Together these used 46 vCPU-minutes."]}}